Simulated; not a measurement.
{"series": "Ions by the loss of X from Ga(NMe3)X2, in the gas", "what_changes": "the ligand X", "about": "These values are gathered from the members' own records, and the series may have further members that aren't given here. A pair of members is compared in the methods that have both. The methods disagree on it if two put it in opposite orders, each by more than any stated margin, and it's otherwise too close to tell if one is within that margin. Signs are counted likewise. A percentage is null where the mean size is within the margin. Agreement between methods doesn't show that they're right.", "quantities": [{"quantity": "the threshold at 0 K of dissociative attachment, with the electron on what is lost, in eV", "methods_and_checks": ["A threshold is the least energy that an electron has to bring for the parts at rest, with no barrier or resonance calculated, and a negative one means that the step gives out energy. Single points in PySCF, in a triple-zeta basis with diffuse functions (quadruple zeta for CCSD(T)), on ωB97X-D3(BJ) structures, with a shared spin–orbit shift and, unless the value is vertical, zero-point energy. A member may never have been made. Each ion has the lowest form that any start reached. Other isomers weren't searched for, and may lie lower. Thresholds of attachment aren't checked against measurements."], "members": [{"member": "e⁻ + GaH2(NMe3) → GaH(NMe3) + H⁻ (X = H)", "ωB97M-V": 1.18, "PBE0-D3(BJ)": 1.39, "r²SCAN-D4": 1.48, "B2GP-PLYP-D3(BJ)": 1.45, "CCSD(T)": 1.3}, {"member": "e⁻ + GaMe2(NMe3) → GaMe(NMe3) + CH3⁻ (X = Me)", "ωB97M-V": 1.59, "PBE0-D3(BJ)": 1.76, "r²SCAN-D4": 1.82, "B2GP-PLYP-D3(BJ)": 1.71, "CCSD(T)": 1.66}, {"member": "e⁻ + GaCl2(NMe3) → GaCl(NMe3) + Cl⁻ (X = Cl)", "ωB97M-V": -0.97, "PBE0-D3(BJ)": -0.81, "r²SCAN-D4": -0.7, "B2GP-PLYP-D3(BJ)": -0.84, "CCSD(T)": -0.85}], "agreement": {"margin": 0.05, "all methods": {"on_each_member's_sign": {"agree": 3, "disagree": 0}, "on_each_pair's_order": {"agree": 3, "disagree": 0}}, "PBE0-D3(BJ) against ωB97M-V": {"on_each_member's_sign": {"agree": 3, "disagree": 0}, "on_each_pair's_order": {"agree": 3, "disagree": 0}, "mean_difference": 0.18, "mean_absolute_difference_as_percent_of_the_mean_size": 14.4, "mean_absolute_difference_in_changes_between_members_as_percent_of_their_mean_size": 2.0}, "r²SCAN-D4 against ωB97M-V": {"on_each_member's_sign": {"agree": 3, "disagree": 0}, "on_each_pair's_order": {"agree": 3, "disagree": 0}, "mean_difference": 0.267, "mean_absolute_difference_as_percent_of_the_mean_size": 21.4, "mean_absolute_difference_in_changes_between_members_as_percent_of_their_mean_size": 2.7}, "B2GP-PLYP-D3(BJ) against ωB97M-V": {"on_each_member's_sign": {"agree": 3, "disagree": 0}, "on_each_pair's_order": {"agree": 3, "disagree": 0}, "mean_difference": 0.173, "mean_absolute_difference_as_percent_of_the_mean_size": 13.9, "mean_absolute_difference_in_changes_between_members_as_percent_of_their_mean_size": 5.9}, "CCSD(T) against ωB97M-V": {"on_each_member's_sign": {"agree": 3, "disagree": 0}, "on_each_pair's_order": {"agree": 3, "disagree": 0}, "mean_difference": 0.103, "mean_absolute_difference_as_percent_of_the_mean_size": 8.3, "mean_absolute_difference_in_changes_between_members_as_percent_of_their_mean_size": 2.0}}}, {"quantity": "the threshold at 0 K of dissociative ionisation, in eV", "methods_and_checks": ["A threshold is the least energy that an electron has to bring for the parts at rest, with no barrier or resonance calculated, and a negative one means that the step gives out energy. Single points in PySCF, in a triple-zeta basis with diffuse functions (quadruple zeta for CCSD(T)), on ωB97X-D3(BJ) structures, with a shared spin–orbit shift and, unless the value is vertical, zero-point energy. A member may never have been made. Each ion has the lowest form that any start reached. Other isomers weren't searched for, and may lie lower. The check that follows covers only the members that are marked as within it. On 16 measured thresholds of dissociative ionisation (of halomethanes, three hydrides and three carbonyls), ωB97M-V is off by a mean of 0.25 eV (2.1%), which passes the limit of 3% that was set beforehand, as do its trends."], "members": [{"member": "e⁻ + GaH2(NMe3) → GaH(NMe3)⁺ + H + 2 e⁻ (X = H)", "ωB97M-V": 8.65, "PBE0-D3(BJ)": 8.56, "r²SCAN-D4": 8.7, "B2GP-PLYP-D3(BJ)": 8.53, "CCSD(T)": 8.72}, {"member": "e⁻ + GaMe2(NMe3) → GaMe(NMe3)⁺ + CH3 + 2 e⁻ (X = Me)", "ωB97M-V": 8.04, "PBE0-D3(BJ)": 7.96, "r²SCAN-D4": 7.91, "B2GP-PLYP-D3(BJ)": 7.94, "CCSD(T)": 8.11}, {"member": "e⁻ + GaCl2(NMe3) → GaCl(NMe3)⁺ + Cl + 2 e⁻ (X = Cl)", "ωB97M-V": 10.34, "PBE0-D3(BJ)": 10.29, "r²SCAN-D4": 10.39, "B2GP-PLYP-D3(BJ)": 10.26, "CCSD(T)": 10.35}], "agreement": {"margin": 0.05, "all methods": {"on_each_member's_sign": {"agree": 3, "disagree": 0}, "on_each_pair's_order": {"agree": 3, "disagree": 0}}, "PBE0-D3(BJ) against ωB97M-V": {"on_each_member's_sign": {"agree": 3, "disagree": 0}, "on_each_pair's_order": {"agree": 3, "disagree": 0}, "mean_difference": -0.0733, "mean_absolute_difference_as_percent_of_the_mean_size": 0.8, "mean_absolute_difference_in_changes_between_members_as_percent_of_their_mean_size": 1.7}, "r²SCAN-D4 against ωB97M-V": {"on_each_member's_sign": {"agree": 3, "disagree": 0}, "on_each_pair's_order": {"agree": 3, "disagree": 0}, "mean_difference": -0.01, "mean_absolute_difference_as_percent_of_the_mean_size": 0.9, "mean_absolute_difference_in_changes_between_members_as_percent_of_their_mean_size": 7.8}, "B2GP-PLYP-D3(BJ) against ωB97M-V": {"on_each_member's_sign": {"agree": 3, "disagree": 0}, "on_each_pair's_order": {"agree": 3, "disagree": 0}, "mean_difference": -0.1, "mean_absolute_difference_as_percent_of_the_mean_size": 1.1, "mean_absolute_difference_in_changes_between_members_as_percent_of_their_mean_size": 1.7}, "CCSD(T) against ωB97M-V": {"on_each_member's_sign": {"agree": 3, "disagree": 0}, "on_each_pair's_order": {"agree": 3, "disagree": 0}, "mean_difference": 0.05, "mean_absolute_difference_as_percent_of_the_mean_size": 0.6, "mean_absolute_difference_in_changes_between_members_as_percent_of_their_mean_size": 2.6}}}]}